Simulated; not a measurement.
{"formula": "BaCO3", "space_group": "Pnma", "property": "point defect", "of": {"defect": "K on Ba's site"}, "method": {"name": "DD-RSH-CAM supercell at one k-point, with the atoms held where r²SCAN left them after a search in PBEsol, and corrected for its size", "program": "VASP 6.6.1, with our DFT code for the band gap and the permittivities, and pydefect 0.10.1 for the correction", "known_error": "Four deep acceptors' levels were 0.4 to 1.2 eV deeper than measured."}, "notes": ["Charges from +1 to −1 were calculated, in a supercell of 80 atoms whose images lie 11.0 Å apart. There, at one mean-value k-point, away from Γ, VASP relaxed eight defect structures with PBEsol, and then, with r²SCAN, the best at each charge that the defect held. A relaxation stops, often at its first step in the second functional, once it is predicted to gain under 4 meV more in the first or 8 meV in the second, and that gain is counted. One that runs out of steps may have up to 50 meV left. The size correction (after Kumagai and Oba) uses a static permittivity of 6.9 to 7.8 by axis.", "Only the nearest neighbours are listed, so longer bonds may be left out.", "In our tests on nine oxides of Zn, Cd or main-group metals, DD-RSH-CAM's gap was always wider than the measured one, by 0.7 eV on average. So this gap may be too wide, and levels may lie nearer one edge or both than is given.", "The remaining notes are on the crystal's structure and ground state.", "The gap in r²SCAN is typically 20 to 30% too narrow, by our tests."], "caution": "Some of these results are doubtful; see the notes after them.", "structure": {"cell": {"a": 6.396, "b": 5.332, "c": 8.948}, "sites": [["Ba", "4c", 0.2458, 0.25, 0.0838], ["C", "4c", 0.0823, 0.25, 0.7441], ["O", "4c", 0.0892, 0.25, 0.6001], ["O", "8d", 0.0825, 0.0406, 0.8163]], "relaxed_in": "r²SCAN", "starting_structure": "a measured one from the Crystallography Open Database"}, "values": {"host_band_gap_eV": 9.1, "stable_charges": [0, -1], "further_charges_may_be_stable": true, "transition_levels": [{"charges": "0/-1", "above_valence_band_eV": 2.12, "below_conduction_band_eV": 6.98}]}, "ground_state": {"method": "r²SCAN", "program": "our DFT code", "energy_above_hull_meV_per_atom": 0, "magnetic_order": "none"}, "notes_on_the_results": {"notes": ["VASP then ran DD-RSH-CAM on three of the defect's structures and on the perfect cell, with the atoms held. Those are the states that were stable in r²SCAN or might become so, and the hybrid hasn't tested any other charge. The valence-band top is the perfect cell's highest level, moved by r²SCAN's step from its k-point to the true top, and the gap of 9.1 eV is DD-RSH-CAM's by our DFT code. DD-RSH-CAM's share of exact exchange falls from 100% at short range to 37% at long range, which is the inverse of the crystal's electronic permittivity, and is half way between at 0.3 Å.", "As the Fermi level rises through the gap, the defect's charge goes from 0 to −1. (0/−1) lies 2.12 eV above the valence-band top and 6.98 eV below the conduction-band bottom. No positive state was found to be stable in the gap (but no starting structure put a second hole into the first one's distortion).", "Counting from the valence-band top, the study from r²SCAN's energies, in HSE06's gap of 6.3 eV, has (0/−1) at 1.60 eV. That puts (0/−1) 4.68 eV below HSE06's conduction-band bottom. That study's energy at a charge of 0 isn't plain r²SCAN's, whose self-interaction tends to spread a carrier. The trapped hole's energy is taken from its orbital, as calculated in the same structure without that carrier.", "At a charge of −1, it has 9 O at 2.83 to 2.96 Å and 3 C at 3.27 Å, where Ba had 9 O at 2.74 to 2.87 Å and 3 C at 3.22 Å. At a charge of 0, with one unpaired electron and 59% of the atoms' spin on one O, it has 9 O at 2.77 to 2.97 Å and 3 C at 3.20 to 3.35 Å, where Ba had 9 O at 2.74 to 2.87 Å and 3 C at 3.22 Å.", "At a charge of 0, DD-RSH-CAM leaves a force of 4.0 eV/Å, net of any in the perfect cell, on an atom, so that state might gain up to some tenths of an eV by relaxing. With self-interaction taken out, the study in r²SCAN traps a hole 1.60 eV from the valence-band top, at a charge of 0. Methods can differ by half an eV or more on such a carrier, even on one structure."]}, "run_times": {"this_property": ["Our DFT code, r²SCAN DFPT permittivity and Born charges with their ground state (20 atoms, 36 k-points, further k-points of its own for the field's response): 12 s on 16 vCPUs (AMD EPYC).", "Our DFT code, RPA@r²SCAN dielectric matrix at one q-point with its ground state (20 atoms, 2 k-points, 1,273 empty bands, 150 eV screening cutoff): 30 s on 16 vCPUs (AMD EPYC).", "Our DFT code, DD-RSH-CAM single point (20 atoms, 24 k-points): 34 s on 16 vCPUs (Intel Xeon).", "Our DFT code, r²SCAN single point (20 atoms, 36 k-points): 11 s on 4 vCPUs (AMD EPYC).", "Our DFT code, HSE06 single point (20 atoms, 24 k-points): 39 s on 16 vCPUs (AMD EPYC).", "Our DFT code, r²SCAN single point with band energies (20 atoms, 90 k-points, bands at 4 k-points): 13 s on 4 vCPUs (AMD EPYC).", "Our DFT code, r²SCAN DFPT Γ-point phonons, permittivity and Born charges with their ground state (20 atoms, 36 k-points, further k-points of its own for the field's response): 31 s on 16 vCPUs (AMD EPYC).", "pydefect, finite-size charge corrections, 16 runs: 2 to 3 s each on 4 vCPUs, summing to 39 s.", "Its runs, timed or not, include those on the perfect crystal, and the semilocal search for the defect's structures."]}}